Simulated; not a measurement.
{"formula": "Cr3AsN", "space_group": "I4/mcm", "property": "magnetic moments under pressure", "method": {"name": "r²SCAN, from cells of slightly less and more volume with the shape and atoms relaxed, at 0 K", "program": "dft", "known_error": "In our tests of r²SCAN on three strongly magnetic metals, the net moment's fall with pressure was within 12% of the measured one in two of them, but three times too small in YFe₂, and in 29 crystals whose d ln m/d ln V was 1 or more, another meta-GGA found no magnetic order in half, and typically differed by a factor of two in the rest."}, "notes": ["r²SCAN can give V, Cr or Mn moments that are too large, or that the real metal lacks, and may then make it far too soft. In one test, on ten metals in which a third or more of the atoms were of those elements and had at least 1 μB, three bulk moduli were 24 to 43% below the measured ones, and the rest within 18%.", "The remaining notes are on the crystal's structure and ground state.", "A real form can lie above another if it is made at high pressure or temperature. DFT can also misrank two forms, as r²SCAN puts rutile above anatase, and hcp Co above bcc.", "r²SCAN can give a metal moments that are too large, or that the real one lacks, and can choose the wrong order.", "r²SCAN's large moments on Cr made several metals' volumes over 5% too large in our tests.", "r²SCAN puts the magnetic metals Cr, Fe and Co too low in energy beside many of their compounds, so this crystal's energy above the hull may be too high."], "caution": "The crystal's structure or ground state is in some doubt; see the notes after the results.", "structure": {"cell": {"a": 5.357, "c": 8.293}, "sites": [["Cr", "4a", 0, 0, 0.25], ["Cr", "8h", 0.1737, 0.6737, 0], ["As", "4b", 0, 0.5, 0.25], ["N", "4c", 0, 0, 0]], "relaxed_in": "r²SCAN", "starting_structure": "a measured one from the Crystallography Open Database"}, "values": {"log_moment_slope_with_log_volume": 1.6, "hydrostatic_bulk_modulus_GPa": 151}, "ground_state": {"method": "r²SCAN", "program": "dft", "energy_above_hull_meV_per_atom": 137, "magnetic_order": "ferrimagnetic", "kind_of_order_is_decided_in_this_method": false}, "notes_on_the_results": {"notes": ["With 2% less and more volume (steps of 0.02 in ln V), and the shape and atoms relaxed, in the same magnetic order, the pressure changes by +3.19 and −2.87 GPa, which is a bulk modulus of 151 GPa. Each 1% of volume changes a by 0.32% and c by 0.36%.", "The integral of the spin density's size, which is 1.52 μB per atom, changes by −3.19% when squeezed and by +3.20% when stretched, so d ln m/d ln V is 1.60. The net moment changes by −0.089 and +0.093 μB per formula unit.", "The remaining notes are on the crystal's structure and ground state.", "Another structure of this formula, one built by analogy in space group Cmcm, lies 26 meV per atom below the crystal.", "The magnetic order is undecided, since the lowest states are too close to rank with confidence."]}, "run_times": {"this_property": ["r²SCAN relaxation in a fixed cell, 5 runs (10 atoms, 9×9×9 k-mesh, spin-polarised): from 13 s (2 steps) to 18 s (3 steps) on 16 vCPUs (AMD EPYC), summing to 75 s."]}}